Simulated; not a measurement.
{"film": "CoSi2", "face": "CoSi₂(110)", "precursor": "Co2(CO)8", "co_reactants": ["Si2H6"], "about": "A calculated cycle of thermal atomic layer deposition (ALD), in growth on one face of the film itself, so it says nothing of nucleation on another material. Its values are calculated, and use a measurement only where they say so. The precursor and the process may never have been tried, and volatility wasn't calculated. * marks an adsorbed species, (g) a gas and (s) a solid. Formulas show which atoms are joined, and no multiple bonds.", "caveat": "In rev-vdW-DF2's tests of this slab with Cl, CO and an adatom, a finer k-mesh than the energies' moved an energy of adsorption by up to 0.03 eV (1.8%), a wider cell (where the site was the same) by 0.02 eV (1.3%), and more held layers by 0.03 eV (1.8%), where the percentages are of those energies' mean size.", "series": ["Thermal ALD on CoSi₂(110) with Si2H6, in which the metal's precursor changes", "Thermal ALD on CoSi₂(110) from Co2(CO)8, in which the co-reactant changes", "Thermal ALD from Co2(CO)8 and Si2H6, in which the film or its face changes"], "conditions": "Co2(CO)8 at 10 Pa for 2 s, then Si2H6 at 100 Pa for 10 s, each followed by 5 s in vacuum. Single Co(CO)4 units are in equilibrium with larger molecules, which are taken to land as such units with no barrier.", "method": {"slab": "The slab was cut from the crystal at rev-vdW-DF2's lattice (a = 5.349 Å), and is 7.6 Å thick, with its lowest 60% of atoms held and Co and Si outermost. In rev-vdW-DF2 its surface energy is 16% above that of the lowest face that was tried, (111), at chemical potentials midway between those of the film's equilibria with its two neighbouring solids.", "dft": "Plane-wave PAW DFT in our DFT code. Each adsorbed fragment and each step was calculated alone on a slab about 11 to 14 Å wide. Learned potentials proposed poses and paths, and rev-vdW-DF2 gave the structures and the adsorbates' harmonic vibrations. r²SCAN+rVV10, optB88-vdW and RPBE are single points on those. optB88-vdW is close kin to rev-vdW-DF2, so their agreement shows little. RPBE has no dispersion, and can leave a molecule unbound on those structures, which acts as a false barrier to its landing, so its kinetics means little for bulky precursors.", "network": "The steps were listed by rule: the loss of each ligand, the scissions of small fragments, chosen transfers of H and of ligands, and the ways to volatile products. A step outside that list may be faster. A metal complex or silane that any of our cycles doses is taken only in the pose in which it lands, even where a step makes it on the face. Some have a form that is lower by 0.2 to about 2 eV, so such a step can be far too slow. No step here joins C* to C2*, which can matter. ", "rates": "Harmonic transition-state theory, on the adsorbates' own modes less a saddle's lowest, with those under 50 cm⁻¹ raised to that, and ideal gases with their full entropy. There's no tunnelling, and equivalent paths count once. Diffusion and a molecule's landing in its adsorbed state are assumed to have no barrier. An atom joins or leaves a solid, with no barrier, as a bare adatom. On a flat face a lone one usually lies well above the solid, so the last ligand may leave more easily at a real step or island. A metal atom can also do so with one of the face's O, as at a kink, and in a further run with one halogen. Either can give etching, which may or may not be real. Where DFT's layers of a compound film's own elements, or of Al or Zn, gather into islands, atoms also pass straight between those and the solids, which can speed etching as well as growth, though a step's values are a lone adatom's. Other atoms first have to leave theirs.", "simulation": "Our own mean-field rate equations, with 15 sites a nm² and nothing fitted to measurements, ran from the clean face for up to 100 cycles. Residues can go on building up for thousands, so even a growth that isn't marked as still changing may later fall, or stop. By-products never return, one with a metal, Si or B but no C or H leaves no faster than its vapour pressure in that functional allows (where it isn't also a reactant, and the calculated solids and 100 Pa of O2 can make it up; RPBE's is often many powers of ten above the others', and can give false etching), and the face keeps its structure. In a cycle, residues stay on top and block the face, and a solid that their chemical potentials favour is only noted. The precursor was also run by itself, on the steps that all its cycles on this face share, and once more with its metal's carbides, nitrides, oxides and phosphides free to grow and one atomic layer of the film within reach. Any carbon of its own can also become graphite, with no barrier, in a third such run, and in no other. In those three its own O, and its N except on a nitride, are crowded as its other fragments are. No other solid has a surface of its own, so the model can miss the growth of an oxide that ends a real window. The cycles ended sooner only where they repeated exactly, or were very slow to integrate. Any others are marked as still changing if their deposit varied by over 5% plus 0.005 atoms a nm² in the last 30, unless they swing. A swing's mean can depend on the time steps. The metal and each calculated compound of the film's two elements can grow, with no barrier to nucleation or to mixing, though a bare metal atom reaches a compound only through its pure solid, and one atomic layer of the earlier film can react in each cycle, or in the whole of a reactant's run by itself. Many windows rest on that depth. Si or B that nothing takes up stays adsorbed, so its dose limits itself by assumption. Bare foreign adatoms that are under 1e-20 a site name no solid, unless the face also holds islands of them, or bare carbon chains.", "crowding": "A fragment's binding weakens as in DFT's layers of it, or of one with the same two or more atoms other than H, and steeply beyond the densest, which a small cell can make too sharp for a large ligand. Any other, and NH3, is raised by the layer's spreading pressure times its van der Waals footprint, and if it's volatile by at most its binding. Any attraction in DFT's layers is left out, unless single atoms gather into islands. A gas with a calculated vapour pressure counts as volatile above 1e-4 Pa, a sharp switch that can itself start or stop the growth. Only this cycle's own layers lend their curves, so another cycle on this face may crowd the same fragment differently. A molecule that may lie on top of the layer takes almost no room, so one that evaporates slowly can pile up past a layer. A metal complex's saddle is raised as its reactants are, and any other by the mean of its two sides. There are no hydrogen bonds between unlike species, so NH3 and H2O are hindered too much. In 5678 of our rev-vdW-DF2 calculations of a fragment or a saddle in a layer of another, made after this rule was chosen, the mean rise was 0.52 eV, and 0.80 eV by this rule, whose mean error was 0.50 eV (77% of the rises' mean size). 40% of those layers were of O, CO, Cl or F, and 75% on pure metals. A full layer can jam, since a step's products need their whole size in it, which can give a false lack of growth. Growth can be very sensitive to those sizes: making one residue 7% smaller cut one cycle's a hundredfold, and giving fragments that differ only in H their own sizes, in place of one, moved some onsets by over 200 K, in several functionals alike. The model also assumes that H crowds only H, that bare metal atoms crowd only each other, that a co-reactant's own O, N, halogen, Si, B, Al or Zn species crowd only each other (but for O beside a halide or oxide precursor), and that all the rest crowd each other. In DFT's layers those groups do crowd each other. The assumption stands in for a real layer's defects and for reactions on top of it, so the groups' amounts can add up to more than a real face holds. One further run has a single group."}, "checks_against_measurements": ["This model missed our pass mark against published processes (70% of each outcome right, and temperatures within 50 K, better than guessing their median and 75% in order). So did an earlier version, whose cases guided its changes. It ran at its own doses, on flat faces, and is fitted to no case, but wasn't built blind to any. Growth counted, self-limited or not, at any temperature that the paper tried, unless one foreign solid stayed favoured. The figures are rev-vdW-DF2's. Its new cases are too few for a pass. Of 6 processes that grew the metal, it grew it in 3, but all of those are just old cases with one more dose. In 6 that grew an oxide or a nitride, it grew no metal, but nothing else either. For 7 precursors, its temperatures of decomposition were a mean 219 K from the published ones (42% of the absolute temperature; +162 K with its sign), or 120 K (23%; +40 K) if their carbon can become graphite, against 85 K for guessing their median. Many of the published ones are only upper bounds, and one is disputed. On the old cases, which are no test of the changes, it grew the metal in 19 of the 24 that did (RPBE in 4, and rev-vdW-DF2 in 2 if every adsorbate crowds every other), and wrongly in 3 of the 11 that didn't. It was off by 78 K (16%; +58 K) in 18 lowest reported temperatures of growth, against 47 K for guessing, and by 267 K (50%; +255 K) in 8 of decomposition, or 126 K (24%; +37 K) with graphite, against 86 K. Temperatures outside 50 to 650 °C count as those ends, and without graphite 9 of the 15 precursors didn't decompose below 650 °C. Most of the processes that grew the metal burn the ligands of Ru, Rh or Ir, and none confirms the model's growth from a chloride, or of a silicide or an aluminide.", "The model also missed our pass mark on published processes for Co, Cu, Ni, Pt, W and four nitrides, with no silicide or aluminide among them. They were listed beforehand, but the model was then changed after runs on closely related cycles, and a few weren't calculated. In rev-vdW-DF2 it grew the metal in 13 of 15 that did (7 if every adsorbate crowds every other, and 4 in RPBE), though two of those were only a Cu precursor's own decomposition. The count stayed at 13 until more of nitrogen's steps were added, which made it 14, but that came after these results had been seen, so the gain is no test. It grew the metal in just 2 of 12 more that had been set aside as poorer tests. It grew a conducting nitride in 2 of 10 that did, and only from 450 °C. Of 28 that gave an oxide, another nitride or nothing, it wrongly grew the conductor in 11 (4 with that crowding), and nothing in 14. With O₂ or O₃ as the only co-reactant, all 12 processes of Co, Cu, Ni and W really gave oxides, but it gave the metal in 7. It was off by a mean 122 K (23% of the absolute temperature; +89 K with its sign) in 11 lowest reported temperatures of growth, most of all on the nitrides, against 79 K for guessing their median. In 11 temperatures of decomposition, many only bounds and none on Cu or Ni, it was off by 264 K (51%; +264 K), or 135 K (26%; +84 K) with graphite, against 66 K. Those figures count as 650 °C the 2 that didn't grow below that, and the 7 that didn't decompose (1 with graphite).", "Against the tabulated enthalpies of 26 whole reactions of 12 precursors (halides, carbonyls and RuO₄), for each molecule of precursor, the mean absolute error was 1.57 eV (47% of the mean size) in rev-vdW-DF2, 1.59 (47%) in r²SCAN+rVV10, 1.94 (57%) in optB88-vdW and 1.76 (52%) in RPBE. Every one was too far uphill in every method, so the methods' spread doesn't show this error. VASP repeated three of them in all but RPBE, and was a further 0.05 to 0.36 eV uphill (2% to 13% of the error). In rev-vdW-DF2, 93 differences between them of over 0.3 eV (5.1 on average) were 15% off, and 95% had the right sign. So rev-vdW-DF2 missed our pass mark (0.5 eV and 15%). For 3 that burn two precursors' ligands, the mean absolute error was 5.53 eV (8.9% of the mean size) in rev-vdW-DF2, 4.46 (7.1%) in r²SCAN+rVV10, 5.67 (9.1%) in optB88-vdW and 4.88 (7.8%) in RPBE. So rev-vdW-DF2 missed our pass mark (the same).", "Against 15 barriers of small molecules on Ru, Rh, Ir and NiAl, derived from measurements (three are those of functionals that match molecular beams, one of them RPBE), the mean absolute error was 0.41 eV (46% of the mean size) in rev-vdW-DF2, 0.50 (55%) in r²SCAN+rVV10, 0.35 (39%) in optB88-vdW and 0.16 (18%) in RPBE. On average rev-vdW-DF2 put the 7 from the gas 0.56 eV (77%) too low, the 5 splittings on the surface 0.29 eV (31%) too low and the 3 recombinations 0.28 eV (22%) too high. In rev-vdW-DF2, 29 differences between them of over 0.2 eV (0.87 on average) were 58% off, and 86% had the right sign. So rev-vdW-DF2 missed our pass mark (0.2 eV and 25%, with differences under 50% off and 85% right in sign). RPBE met it. Trends between faces are barely tested. No measured case had a halogen, a precursor or a large ligand, or was on Mo or a silicide.", "Against 9 binding energies of H, O and small molecules on Ru, Rh and Ir, derived from measurements, the mean absolute error was 0.33 eV (29% of the mean size) in rev-vdW-DF2, 0.49 (43%) in r²SCAN+rVV10, 0.33 (29%) in optB88-vdW and 0.29 (25%) in RPBE. In rev-vdW-DF2, all of them were too strong. RPBE's error is mostly that of NH₃ and two alkanes, which it binds too weakly or not at all. In rev-vdW-DF2, 7 differences between them of over 0.2 eV (0.61 on average) were 25% off, and 100% had the right sign. So rev-vdW-DF2 missed our pass mark (0.2 eV and 25%, with differences under 50% off and 85% right in sign). Trends between faces are barely tested. No measured case had a halogen, a precursor or a large ligand, or was on Mo or a compound."], "this_network": {"fragments": 43, "steps": {"with a saddle": 59, "with no saddle on their lowest proposed path": 3, "dropped, since a fragment of theirs falls apart by itself": 1}, "layers": 14}, "how_steps_are_given": "Each functional's list is the reaction energy and the barrier (electronic, in eV), and log10 of the rate constant per second at 200, 300 and 400 °C. All are for the bare face, and count from reactants that lie apart, so crowding changes them. A rate is the constant times each reactant's coverage, and a landing's is for one site at its dose's pressure. The bonds and the prefactor are rev-vdW-DF2's, and the prefactor goes with the electronic barrier at 300 °C. The lists of fastest steps rank only scissions, chosen transfers and desorption, and not additions or most other reverse steps, which may be faster.", "cycle": {"simulation": "rev-vdW-DF2's at 100 °C", "outcome": "self-limited growth, with solid C favoured; a dose converts or removes nearly all of the main solid within reach, so the amounts may depend on that assumed depth", "its last cycle's balance for each Co atom, to two figures, without traces but with side reactions, which an endless supply of gas can make huge": "Co(CO)4(g) + Si2H6(g) → CoSi2(s) + 4 CO(g) + 3 H2(g)", "route": "One closed route along that cycle's net flows, for one unit of CoSi2. Others run beside it, so its net reaction needn't be the balance.", "net": {"reaction": "Co(CO)4(g) + Si2H6(g) → CoSi2(s) + 4 CO(g) + 3 H2(g)", "electronic energy, and free energy at 200, 300 and 400 °C with each gas at 1 bar, in eV": {"rev-vdW-DF2": [0.46, -2.59, -3.16, -3.74], "r²SCAN+rVV10": [0.71, -2.34, -2.92, -3.49], "optB88-vdW": [0.71, -2.34, -2.91, -3.49], "RPBE": [0.82, -2.23, -2.8, -3.37]}, "agreement": "The functionals agree on the sign at 300 °C, where they differ by up to 0.36 eV, or 12% of its mean size.", "by_other_methods": {"about": "Enthalpy at 298 K, partly from measurement. The gases and the solid's free atoms are in each method, in Gaussians, with rev-vdW-DF2's vibrations. The atoms condense by their elements' measured enthalpies of sublimation (CRC Handbook, 2000), and a compound forms from its elements in rev-vdW-DF2. It has no spin–orbit coupling, whose lowering of a heavy atom would put deposition further downhill. No rate or simulation uses it. Against the tabulated enthalpies of 12 reductions of gaseous halides and oxides by H₂, the mean absolute error was 0.46 eV (20% of the mean size) in ωB97M-V, 0.55 (23%) in ωB97M(2) and 0.35 (15%) in CCSD(T). So ωB97M-V missed our pass mark (0.5 eV and 15%). On the 26 reactions by which the slabs' methods were checked, the mean absolute error was 0.72 eV (21% of the mean size) in ωB97M-V, 0.85 (25%) in ωB97M(2) and 0.32 (9.4%) in CCSD(T). On the 3 that burn ligands, the mean absolute error was 1.68 eV (2.7% of the mean size) in ωB97M-V, 1.68 (2.7%) in ωB97M(2) and 0.32 (2.1%) in CCSD(T) (on the 1 that gave a value). No scored case had Rh or Ir. The double hybrid ωB97M(2) can break down on Ni and Co complexes: it gives 4.0 eV for Ni(CO)4 → Ni + 4 CO, over twice CCSD(T)'s 1.9. No scored case had Co.", "enthalpy_at_25_°C_eV": {"ωB97M-V": -1.88, "ωB97M(2)": 0.97}}}, "doses": [{"dose": "Co2(CO)8", "sum": "Co(CO)4(g) + Si* → CoSi(s) + 4 CO(g)", "steps": [{"step": "Co(CO)4(g) → Co(CO)4*", "rev-vdW-DF2": [-1.82, 0.0, 2.8, 3.7, 3.7], "r²SCAN+rVV10": [-2.02, 0.0, 3.7, 3.7, 3.7], "optB88-vdW": [-1.77, 0.0, 3.1, 3.7, 3.7], "RPBE": [-0.4, 0.0, 1.3, 0.7, 0.4]}, {"step": "Co(CO)4* → Co(CO)3* + CO*", "rev-vdW-DF2": [-2.02, 0.0, 13.0, 13.1, 13.1], "r²SCAN+rVV10": [-2.07, 0.0, 13.0, 13.1, 13.1], "optB88-vdW": [-2.01, 0.0, 13.0, 13.1, 13.1], "RPBE": [-2.28, 0.0, 13.0, 13.1, 13.1], "bonds_at_the_saddle": "Co–C 3.75 Å", "log10_prefactor": 13.1}, {"step": "Co(CO)3* → Co(CO)2* + CO*", "rev-vdW-DF2": [-0.3, 0.31, 9.8, 10.4, 10.8], "r²SCAN+rVV10": [-0.3, 0.44, 8.4, 9.2, 9.7], "optB88-vdW": [-0.36, 0.28, 10.1, 10.6, 10.9], "RPBE": [-0.39, 0.3, 9.9, 10.4, 10.8], "bonds_at_the_saddle": "Co–C 2.16 Å", "log10_prefactor": 13.1}, {"step": "Co(CO)2* → Co(CO)* + CO*", "note": "Its lowest proposed path had no saddle. Any further barrier is the height of a pose on that path over the lowest one.", "rev-vdW-DF2": [-1.37, 0.12, 12.2, 12.5, 12.7], "r²SCAN+rVV10": [-1.51, 0.19, 11.4, 11.8, 12.1], "optB88-vdW": [-1.23, 0.22, 11.1, 11.6, 11.9], "RPBE": [-1.32, 0.22, 11.1, 11.6, 12.0], "log10_prefactor": 13.5}, {"step": "Co(CO)* → Co* + CO*", "rev-vdW-DF2": [-0.18, 0.56, 6.8, 7.8, 8.5], "r²SCAN+rVV10": [-0.1, 0.66, 5.8, 7.0, 7.8], "optB88-vdW": [-0.23, 0.59, 6.5, 7.6, 8.3], "RPBE": [-0.23, 0.62, 6.2, 7.3, 8.1], "bonds_at_the_saddle": "Co–C 2.11 Å", "log10_prefactor": 12.7}, {"step": "CO* → CO(g)", "times": "4", "rev-vdW-DF2": [1.72, 1.72, -1.8, 1.2, 3.3], "r²SCAN+rVV10": [1.85, 1.85, -3.2, 0.1, 2.4], "optB88-vdW": [1.71, 1.71, -1.7, 1.3, 3.4], "RPBE": [1.39, 1.39, 1.7, 4.1, 5.8], "log10_prefactor": 16.3}, {"step": "Co* → Co(s)", "reaction_energy_eV": {"rev-vdW-DF2": 1.18, "r²SCAN+rVV10": 1.08, "optB88-vdW": 1.07, "RPBE": 1.26}}, {"step": "1/2 Co(s) + Si* → 1/2 CoSi2(s)", "times": "2", "reaction_energy_eV": {"rev-vdW-DF2": -0.68, "r²SCAN+rVV10": -0.55, "optB88-vdW": -0.61, "RPBE": -0.56}}, {"step": "CoSi2(s) → CoSi(s) + Si*", "reaction_energy_eV": {"rev-vdW-DF2": 0.18, "r²SCAN+rVV10": 0.16, "optB88-vdW": 0.19, "RPBE": 0.08}}]}, {"dose": "Si2H6", "sum": "CoSi(s) + Si2H6(g) → CoSi2(s) + 3 H2(g) + Si*", "steps": [{"step": "Si2H6(g) → 2 SiH2* + 2 H*", "note": "No minimum was found for Si2H6*, whose pieces stand for it.", "rev-vdW-DF2": [-2.1, 0.0, 5.0, 5.0, 4.9], "r²SCAN+rVV10": [-2.85, 0.0, 5.0, 5.0, 4.9], "optB88-vdW": [-1.72, 0.0, 5.0, 5.0, 4.9], "RPBE": [-1.16, 0.0, 5.0, 5.0, 4.9]}, {"step": "SiH2* → SiH* + H*", "times": "2", "rev-vdW-DF2": [-0.36, 0.02, 12.9, 12.9, 12.9], "r²SCAN+rVV10": [-0.53, 0.0, 13.0, 13.1, 13.1], "optB88-vdW": [-0.28, 0.09, 12.2, 12.3, 12.4], "RPBE": [-0.4, 0.0, 13.0, 13.1, 13.1], "bonds_at_the_saddle": "Si–H 2.02 Å", "log10_prefactor": 13.1}, {"step": "SiH* → Si* + H*", "times": "2", "rev-vdW-DF2": [0.36, 0.63, 7.0, 8.1, 8.9], "r²SCAN+rVV10": [0.41, 0.77, 5.5, 6.9, 7.9], "optB88-vdW": [0.27, 0.56, 7.8, 8.8, 9.5], "RPBE": [0.41, 0.68, 6.4, 7.7, 8.5], "bonds_at_the_saddle": "Si–H 2.20 Å", "log10_prefactor": 13.7}, {"step": "CoSi(s) + Si* → CoSi2(s)", "reaction_energy_eV": {"rev-vdW-DF2": -0.18, "r²SCAN+rVV10": -0.16, "optB88-vdW": -0.19, "RPBE": -0.08}}, {"step": "2 H* → H2*", "times": "3", "rev-vdW-DF2": [0.13, 0.34, 10.7, 11.4, 11.8], "r²SCAN+rVV10": [0.29, 0.49, 9.2, 10.1, 10.7], "optB88-vdW": [0.09, 0.34, 10.7, 11.4, 11.8], "RPBE": [0.07, 0.31, 11.1, 11.7, 12.1], "bonds_at_the_saddle": "H–H 1.38 Å", "log10_prefactor": 14.4}, {"step": "H2* → H2(g)", "times": "3", "rev-vdW-DF2": [0.39, 0.39, 11.3, 11.8, 12.2], "r²SCAN+rVV10": [0.52, 0.52, 9.9, 10.7, 11.2], "optB88-vdW": [0.36, 0.36, 11.6, 12.1, 12.4], "RPBE": [0.22, 0.22, 13.0, 13.1, 13.1], "log10_prefactor": 15.3}]}]}, "competing_reactions": {"fastest_steps_of_each_reactant_and_ligand": {"Co(CO)4*": [{"step": "Co(CO)4* → Co(CO)3* + CO*", "values": "as above"}, {"step": "Co(CO)4* → Co(CO)4(g)", "rev-vdW-DF2": [1.82, 1.82, 0.3, 3.6, 5.8], "r²SCAN+rVV10": [2.02, 2.02, -1.8, 1.8, 4.3], "optB88-vdW": [1.77, 1.77, 0.9, 4.0, 6.2], "RPBE": [0.4, 0.4, 13.0, 13.1, 13.1], "log10_prefactor": 19.6}], "CO*": [{"step": "CO* → CO(g)", "values": "as above"}, {"step": "CO* → C* + O*", "rev-vdW-DF2": [-0.12, 2.06, -9.5, -5.8, -3.2], "r²SCAN+rVV10": [-0.36, 2.14, -10.3, -6.5, -3.8], "optB88-vdW": [-0.15, 2.07, -9.5, -5.8, -3.2], "RPBE": [0.16, 2.39, -13.0, -8.6, -5.6], "bonds_at_the_saddle": "C–O 1.78 Å", "log10_prefactor": 12.4}]}, "the_precursor_alone": {"about": "One dose and purge of the precursor on the clean face at 400 °C, in rev-vdW-DF2's simulation.", "gases_given_off_less_taken_up_per_nm2": {"CO(g)": 320, "Co(CO)4(g)": -82}, "left_on_each_nm2": {"Co(CO)*": 5.5, "Co*": 5.0}, "one_of_its_routes": "Co(CO)4(g) → Co(s) + 4 CO(g)", "steps": [{"step": "Co(CO)4(g) → Co(CO)4*", "values": "as above"}, {"step": "Co(CO)4* → Co(CO)3* + CO*", "values": "as above"}, {"step": "Co(CO)3* → Co(CO)2* + CO*", "values": "as above"}, {"step": "Co(CO)2* → Co(CO)* + CO*", "values": "as above"}, {"step": "Co(CO)* → Co* + CO*", "values": "as above"}, {"step": "CO* → CO(g)", "times": "4", "values": "as above"}, {"step": "Co* → Co(s)", "values": "as above"}]}, "by_thermodynamics": {"about": "Each reactant's most favourable overall reaction by itself or with the film, whatever its rate, among the calculated solids and this network's gases, by rev-vdW-DF2's free energy at 300 °C.", "Co2(CO)8": {"reaction": "7 CoSi2(s) + Co(CO)4(g) → 8 CoSi(s) + 2 SiO2(s) + 4 SiC(s)", "electronic energy, and free energy at 200, 300 and 400 °C with each gas at 1 bar, in eV": {"rev-vdW-DF2": [-14.39, -12.35, -11.95, -11.54], "r²SCAN+rVV10": [-15.42, -13.38, -12.98, -12.57], "optB88-vdW": [-14.68, -12.64, -12.24, -11.83], "RPBE": [-11.24, -9.2, -8.8, -8.38]}, "agreement": "The functionals agree on the sign at 300 °C, where they differ by up to 4.18 eV, or 36% of its mean size."}, "Si2H6": {"reaction": "Si2H6(g) → 2 Si(s) + 3 H2(g)", "electronic energy, and free energy at 200, 300 and 400 °C with each gas at 1 bar, in eV": {"rev-vdW-DF2": [-0.58, -1.56, -1.74, -1.92], "r²SCAN+rVV10": [-0.48, -1.46, -1.64, -1.82], "optB88-vdW": [-0.52, -1.49, -1.67, -1.86], "RPBE": [-0.12, -1.1, -1.28, -1.46]}, "agreement": "The functionals agree on the sign at 300 °C, where they differ by up to 0.46 eV, or 29% of its mean size."}}, "decomposition_in_the_gas": {"method": "Single points in Gaussian bases in our DFT code, on PBE0-D3(BJ) structures, for the single steps that a search with the learned potential OrbMol-v2 found likeliest. Saddles have transition-state theory's rates, and bonds that break without one a ceiling, from rejoining at every collision. The rates are for 10 Pa of the vapour in 100 Pa of N2, and are forward ones alone, so less is lost where the products rejoin. Surfaces, chains and routes of several steps aren't counted, and can be far faster. Against 5 measured rates of silanes' and aluminium alkyls' eliminations at high pressure, the rates were off by a mean factor of 18.1 in ωB97M-V, 19.8 in PBE0-D3(BJ) and 86.0 in r²SCAN-D4. As free-energy barriers, in ωB97M-V, 8 differences between them of over 0.2 eV (0.68 on average) were 29% off, and 100% had the right sign. So ωB97M-V missed our pass mark (tenfold, with differences under 50% off and 85% right in sign). No transition metal's rate was checked, nor the slowing at low pressure. These rates aren't in the simulation.", "Co2(CO)8": {"fastest_at_400_°C": "Co(CO)4 → Co(CO)3 + CO", "doubts": ["Some of these results are doubtful; see the notes after them."], "log10 of a ceiling on the calculated channels' forward rate per second at 200, 300 and 400 °C": {"ωB97M-V": [3.9, 5.0, 5.7], "PBE0-D3(BJ)": [2.6, 4.2, 5.1], "r²SCAN-D4": [4.0, 2.8, 4.0], "ωB97M(2)": [-4.2, -0.1, 2.8], "CCSD(T)": [4.8, 3.4, 4.5]}, "note": "The rate also counts the bridged molecule's own channels, which fade as it splits, so it can fall with temperature.", "notes_on_the_results": {"doubts": ["ωB97M-V's energy of Co(CO)4 → Co(CO)3 + CO is 36 kJ/mol below CCSD(T)'s 147 (both electronic), so the main value is unsure.", "The energy of Co(CO)4 → Co(CO)3 + CO by ωB97M(2) lies 40 kJ/mol outside the other functionals' 111 to 160 (all electronic). Either side may be wrong."]}}, "Si2H6": {"fastest_at_400_°C": "Si2H6 → SiH4 + SiH2", "doubts": ["Some of these results are doubtful; see the notes after them."], "log10 of the calculated channels' forward rate per second at 200, 300 and 400 °C": {"ωB97M-V": [-7.6, -3.8, -1.2], "PBE0-D3(BJ)": [-9.8, -5.4, -2.5], "r²SCAN-D4": [-9.9, -5.5, -2.6], "ωB97M(2)": [-8.0, -4.1, -1.5], "CCSD(T)": [-8.0, -4.1, -1.5]}, "notes_on_the_results": {"doubts": ["This molecule is one of the check's. At 327 °C and high pressure, ωB97M-V's rate for single molecules is 25 times too fast."]}}}}, "simulated_growth": {"about": "Simulated every 25 °C. Growth is the metal's atoms a nm² in the last cycle, and counts from 0.15. It's unlimited, as in chemical vapour deposition, if it's over 30 or if a dose of the precursor by itself still deposits over a quarter as much after 200 to 1,900 s of it, on the shared steps, which lack any traps or routes that this cycle's add. That deposit may then still be changing, by tenfold or more. What one reactant deposits otherwise is named at about that share, and etching is a net loss of the metal. Such rates assume an endless supply of gas. Self-limited growth needn't be saturated, since the cycle may clear the residues that stop a reactant by itself. A window is where growth is self-limited, the metal's share of the deposit is within 9 at.% of the film's, the precursor doesn't go on depositing with its residues, and no foreign solid is named. One is named only if it's favoured at the end of every dose (in unlimited growth, of the precursor's), among the elements and the incomplete set of compounds, nearly all binary, that were calculated. The face also has to hold over one atom a nm² of each of its foreign elements, even if only in whole ligands, so a solid may be favoured within a window too. Of several, the one that gains most for each of its atoms is named, though another may be more stable. All four functionals put every checked deposition from a halide, a carbonyl or RuO4 too far uphill, by about half of its enthalpy's mean size, so a lack of growth, or etching, may be false even where they agree.", "doubt": "Any metal from the precursor by itself grows at this compound face's rates, though it would soon cover the face, so such growth may be false. The precursor's carbon has no sink in the model's main runs, so any that stays shuts the face, and limits the growth by assumption. A lack of deposition by the precursor alone, or a window's upper end, is therefore no sign that it's stable. In the other limit, if its carbon can also become graphite with no barrier, which may be too easy, the precursor alone first goes on depositing at 225 °C in rev-vdW-DF2. Only bare C atoms and chains become graphite, so any other fragments can jam the face, and delay that by over 100 K. In rev-vdW-DF2 at 100 to 400 °C a dose converts or removes nearly all of the main solid in the one layer within reach, so with a deeper reach it might go on. Whether rev-vdW-DF2 has a window rests on which adsorbates are assumed to crowd each other.", "rev-vdW-DF2": {"outcomes": {"50 °C": "self-limited growth, with solid SiO2 favoured", "75 °C": "self-limited growth, with solid SiC favoured", "100 to 125 °C": "self-limited growth, with solid C favoured; a dose converts or removes nearly all of the main solid within reach, so the amounts may depend on that assumed depth", "150 °C": "self-limited growth, with solid SiC favoured; a dose converts or removes nearly all of the main solid within reach, so the amounts may depend on that assumed depth", "175 to 475 °C": "unlimited growth, with solid C favoured; a dose converts or removes nearly all of the main solid within reach, so the amounts may depend on that assumed depth", "500 to 650 °C": "unlimited growth, with solid C favoured"}, "°C": [100, 150, 200, 250, 300, 350, 400], "Co in a cycle": [28, 30, 31, 35, 53, 68, 110], "Si in a cycle": [56, 59, 62, 71, 110, 140, 220], "Co from the precursor alone, with no sink for its carbon": [0, 0.03, 0.13, 1.2, 5.4, 19, 58], "Co from the precursor alone, if its residues can form solids, and its carbon graphite, with no barrier": [0, 0.03, 0.13, 1.2, 5.4, 19, 58], "C left in broken ligands by its first dose": [0, 0, 0, 0, 0, 0, 0]}, "r²SCAN+rVV10": {"outcomes": {"50 °C": "self-limited growth, with solid SiO2 favoured", "75 °C": "self-limited growth, with solid SiC favoured", "100 °C": "self-limited growth, with solid SiC favoured; a dose converts or removes nearly all of the main solid within reach, so the amounts may depend on that assumed depth", "125 to 450 °C": "unlimited growth, with solid C favoured; a dose converts or removes nearly all of the main solid within reach, so the amounts may depend on that assumed depth", "475 to 650 °C": "unlimited growth, with solid C favoured"}, "°C": [100, 150, 200, 250, 300, 350, 400], "Co in a cycle": [28, 31, 32, 34, 42, 62, 110], "Si in a cycle": [56, 61, 63, 68, 83, 120, 220], "Co from the precursor alone, with no sink for its carbon": [0.0096, 0.12, 0.82, 2.6, 7.8, 24, 71], "Co from the precursor alone, if its residues can form solids, and its carbon graphite, with no barrier": [0.0096, 0.12, 0.82, 2.6, 7.8, 24, 71], "C left in broken ligands by its first dose": [0, 0, 0, 0, 0, 0, 0]}, "optB88-vdW": {"outcomes": {"50 °C": "self-limited growth, with solid SiO2 favoured", "75 °C": "self-limited growth, with solid SiC favoured; a dose converts or removes nearly all of the main solid within reach, so the amounts may depend on that assumed depth", "100 °C": "self-limited growth, with solid C favoured; a dose converts or removes nearly all of the main solid within reach, so the amounts may depend on that assumed depth", "125 to 425 °C": "unlimited growth, with solid C favoured; a dose converts or removes nearly all of the main solid within reach, so the amounts may depend on that assumed depth", "450 to 650 °C": "unlimited growth, with solid C favoured"}, "°C": [100, 150, 200, 250, 300, 350, 400], "Co in a cycle": [29, 31, 34, 56, 72, 120, 290], "Si in a cycle": [57, 62, 68, 110, 140, 250, 580], "Co from the precursor alone, with no sink for its carbon": [0.0088, 0.044, 0.67, 5.1, 21, 75, 240], "Co from the precursor alone, if its residues can form solids, and its carbon graphite, with no barrier": [0.0088, 0.044, 0.67, 5.1, 21, 75, 240], "C left in broken ligands by its first dose": [0, 0, 0, 0, 0, 0, 0]}, "RPBE": {"outcomes": {"50 °C": "no growth of CoSi2", "75 °C": "self-limited growth", "100 °C": "self-limited growth, with solid SiC favoured", "125 to 175 °C": "self-limited growth", "200 to 500 °C": "self-limited growth; a dose converts or removes nearly all of the main solid within reach, so the amounts may depend on that assumed depth", "525 to 625 °C": "unlimited growth; a dose converts or removes nearly all of the main solid within reach, so the amounts may depend on that assumed depth", "650 °C": "unlimited growth"}, "°C": [100, 150, 200, 250, 300, 350, 400], "Co in a cycle": [1.0, 8.5, 24, 29, 29, 28, 28], "Si in a cycle": [2.1, 17, 48, 59, 58, 57, 56], "Co from the precursor alone, with no sink for its carbon": [0.015, 0.019, 0.024, 0.03, 0.042, 0.12, 0.61], "Co from the precursor alone, if its residues can form solids, and its carbon graphite, with no barrier": [0.015, 0.019, 0.024, 0.03, 0.042, 0.12, 0.61], "C left in broken ligands by its first dose": [0, 0, 0, 0, 0, 0, 0], "at_50_°C_where_the_cycles_give_no_growth": {"left_on_each_nm2": {"Si*": 15, "CO*": 4.4, "Co*": 3.2, "Co(CO)*": 0.57}, "most_limiting_step": "CO* → CO(g), in the dose and purge of Co2(CO)8. Its barrier on the bare face is 1.39 eV. Made ten times faster both ways, it raises the growth a few cycles later from 0.062 to 0.12, the most of 11 tried that pile up no residue. Over the last 20 of 200 more cycles the mean growth is 0.16 with that haste, and 0.062 without."}}, "rev-vdW-DF2, if every adsorbate crowds every other": {"50 to 75 °C": "self-limited growth", "100 to 125 °C": "no growth of CoSi2", "150 to 250 °C": "self-limited growth; a dose converts or removes nearly all of the main solid within reach, so the amounts may depend on that assumed depth", "275 °C": "unlimited growth, with solid C favoured; a dose converts or removes nearly all of the main solid within reach, so the amounts may depend on that assumed depth", "300 to 350 °C": "unlimited growth; a dose converts or removes nearly all of the main solid within reach, so the amounts may depend on that assumed depth", "375 to 650 °C": "self-limited growth; a dose converts or removes nearly all of the main solid within reach, so the amounts may depend on that assumed depth"}}, "one_simulated_cycle": {"about": "Cycle 33 of rev-vdW-DF2's simulation at 100 °C, on each nm². Only the largest amounts are given.", "doses": [{"dose": "Co2(CO)8", "gases_given_off_less_taken_up": {"CO(g)": 110, "Co(CO)4(g)": -28}, "left_after_its_purge": {"Co(CO)*": 5.6, "Co*": 5.0}, "change_in_solids": {"CoSi(s)": 25, "CoSi2(s)": -5.0}}, {"dose": "Si2H6", "gases_given_off_less_taken_up": {"H2(g)": 84, "Si2H6(g)": -28, "CO(g)": 0.65}, "left_after_its_purge": {"Si*": 15, "CO*": 5.0, "Co*": 2.5}, "change_in_solids": {"CoSi2(s)": 33, "CoSi(s)": -25}}]}, "simulated_window_up_to_400_°C": {"rev-vdW-DF2": "none", "r²SCAN+rVV10": "none", "optB88-vdW": "none", "RPBE": "75 and 125 to 400 °C", "agreement": "The functionals disagree on whether there is one.", "rev-vdW-DF2, if every adsorbate crowds every other": "50 to 75, 150 to 250 and 375 to 400 °C", "what the precursor's own deposition leaves of each window if its carbon can also become graphite with no barrier": {"RPBE": "75 and 125 to 400 °C"}, "self-limited growth, without the window's other conditions": {"rev-vdW-DF2": "50 to 150 °C", "r²SCAN+rVV10": "50 to 100 °C", "optB88-vdW": "50 to 100 °C", "RPBE": "75 to 400 °C"}}}